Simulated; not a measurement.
{"formula": "Na3Li3Al2F12", "space_group": "Ia-3d", "property": "Bader charges", "method": {"name": "r²SCAN, with Bader's analysis of the density", "program": "our DFT code", "known_error": "In our tests on over 100 crystals, our DFT code's and VASP's mean charges of an element differed by 0.01 e in the median, and by about 0.3 e at most, in perchlorates, where our DFT code's match a calculation with all the electrons."}, "notes": ["A Bader charge is not an oxidation state: in a salt it's usually smaller, and in an alloy it also counts how the atoms share the space.", "Our own script averages the atoms' charges, and gives any maximum of the density on a bond between two like atoms of a non-metal or metalloid to those atoms.", "The remaining notes are on the crystal's structure and ground state.", "The gap of a halide in r²SCAN is typically 25 to 35% too narrow, by our tests."], "structure": {"cell": {"a": 12.044}, "sites": [["Na", "24c", 0.125, 0, 0.25], ["Li", "24d", 0.375, 0, 0.25], ["Al", "16a", 0, 0, 0], ["F", "96h", 0.0297, 0.0451, 0.6404]], "relaxed_in": "r²SCAN", "starting_structure": "a measured one from the Crystallography Open Database"}, "values": {"mean_charges_e": {"Na": 0.91, "Li": 0.91, "Al": 2.64, "F": -0.89}, "mean_basin_volumes_Å3": {"Na": 8.1, "Li": 2.9, "Al": 3.0, "F": 14.9}}, "ground_state": {"method": "r²SCAN", "program": "our DFT code", "energy_above_hull_meV_per_atom": 0, "magnetic_order": "none"}, "run_times": {"this_property": ["Our DFT code, r²SCAN single point with Bader charges (80 atoms, 4×4×4 k-mesh): 31 s on 16 vCPUs (Intel Xeon)."]}}